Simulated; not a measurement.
{"formula": "TiO2", "space_group": "P4_2/mnm", "property": "the electronic and static permittivities, Born charges and optical vibrations at Γ", "method": {"name": "the dielectric response, starting from the crystal as relaxed in r²SCAN", "program": "our DFT code", "run_in": "r²SCAN", "as_run": ["Our DFT code calculated the response to a field and the vibrations at Γ by perturbation theory in r²SCAN, for the relaxed crystal."], "by_quantity": ["birefringence: r²SCAN, of the electrons alone, at long wavelengths; in size", "refractive index: r²SCAN, of the electrons alone, at long wavelengths"], "in_general": "Perturbation theory gives the electronic permittivity and, except in most magnets, the Born charges. Where it can't take the ground state's functional, another stands in. Harmonic vibrations give the ions' part. Against measurements, r²SCAN's electronic permittivity was typically 5% off (HSE06's 2%), at worst 31% high or 66% low, and the top frequency 3%. Across 120 crystals, r²SCAN's static permittivity was typically 4% off below 20, and 21% above. Our DFT code gives the electrons' response and force constants. A repeat uses VASP. Our own scripts take slopes where runs give only forces or Berry phases, impose symmetry and sum rules, find the modes, and apply Gonze and Lee's formulas."}, "notes": ["Our DFT code calculated the response to a field and the vibrations at Γ by perturbation theory in r²SCAN, for the relaxed crystal."], "caution": "Some of these results are doubtful; see the notes after them.", "structure": {"cell": {"a": 4.597, "c": 2.953}, "sites": [["Ti", "2a", 0, 0, 0], ["O", "4f", 0.3046, 0.3046, 0]], "relaxed_in": "r²SCAN", "starting_structure": "a measured one from the Crystallography Open Database"}, "values": {"electronic_permittivity": 7.0, "static_permittivity": null, "refractive_index": 2.645, "birefringence": 0.23, "lowest_optical_vibration_at_Γ_in_cm⁻¹": 75, "highest_vibration_at_Γ_without_the_longitudinal_shift_in_cm⁻¹": 811, "highest_vibration_at_Γ_with_the_longitudinal_shift_in_cm⁻¹": 811}, "notes_on_the_results": {"notes": ["Electronic permittivity ε∞, with the ions held: 6.58 in the plane of a and b and 7.82 along c, with a mean of 7.00. Well below the gap and above the vibrations, the mean gives a refractive index of 2.645, and the birefringence is 0.230, with the higher index for a field along c.", "Born charges in e, as means over directions: Ti +6.60 (principal values +5.19, +7.12 and +7.48), O −3.30 (principal values −4.81, −3.74 and −1.35).", "The static permittivity is too unsure to count as a result. It rests on a polar vibration so soft, at 82 cm⁻¹, that a small error in the forces would change it by more than a fifth. As calculated, the static permittivity would be 420 in the plane of a and b and 685 along c, with a mean of 508. The polar vibrations' mean frequency, weighted by what each adds and taken over inverse squares, is only roughly 85 cm⁻¹.", "Optical vibrations at Γ, without the longitudinal shift, in cm⁻¹: 75, 82*, 87* (×2), 147, 376* (×2), 390, 435, 456 (×2), 492* (×2), 600, 811. Those marked * are infrared-active. The lowest one's kinetic energy is 100% Ti, and the highest one's 100% O. With the field that a long polar wave brings, the polar vibrations reach 793 cm⁻¹ at most, so the highest frequency is still the 811 of one that isn't polar."], "on_the_method": {"caveats": ["The static permittivity is too unsure to count as a result. It rests on a polar vibration so soft, at 82 cm⁻¹, that a small error in the forces would change it by more than a fifth."]}}, "run_times": {"this_calculation": ["Our DFT code, r²SCAN DFPT Γ-point phonons, permittivity and Born charges with their ground state (6 atoms, 216 k-points, 288-point k-mesh for the field's response in a reduced basis): 2.3 min on 4 vCPUs (Intel Xeon)."]}}